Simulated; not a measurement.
{"formula": "NiPSe", "space_group": "P2_1/c", "property": "orbital make-up of the electronic states", "method": {"name": "r²SCAN, with Löwdin's projections of the states", "program": "our DFT code", "known_error": "In our tests on 61 crystals, our DFT code and VASP agreed within 0.05 eV on a centre and 1 point on a share nine times in ten, but another choice of orbitals often changes a share by 10 to 60% of itself, and typically moves a centre by 0.1 eV, or by 0.3 for an early metal's d and 0.7 for a metal's p."}, "notes": ["Our DFT code projects the states on free atoms' orbitals, made orthogonal by Löwdin's method, and our own script averages over energy, so counts and shares are approximate.", "A shell's centre is the mean energy of the middle 80% of its filled states, over all its element's atoms, and its marks are the means around their 10% and 90% points. Its count includes its share of the bonds, so a formally empty shell has one too.", "Energies are from the Fermi level, and states are counted down to −12 eV, or −17 for P 3p and Se 4p. A shell may have gaps between its marks, so its centre is a mean and needn't be a level. Weight in a distant band can pull a mark far out, and the centre too.", "Densities of states are of both spins, and are converged to about 5%, except beside narrow peaks and in dips. Those at the Fermi level are averaged over about 0.1 eV, so beside a steep edge they take in its tail.", "The rest of the states lies in shells that aren't named, such as most elements' outer s, or in no orbital, as between the atoms. Most metals' empty p shells aren't projected on, so their neighbours' counts and shares take in part of that weight.", "These states are calculated without spin–orbit coupling, which would split Se 4p."], "caution": "The crystal's structure or ground state is in some doubt; see the notes after the results.", "structure": {"cell": {"a": 5.936, "b": 5.681, "c": 5.86, "beta": 104.59}, "sites": [["Ni", "4e", 0.2309, 0.0138, 0.2419], ["P", "4e", 0.1398, 0.1232, 0.8551], ["Se", "4e", 0.3436, 0.62, 0.1575]], "relaxed_in": "r²SCAN", "starting_structure": "a calculated one from the Alexandria database"}, "values": {"filled_shells": {"Ni 3d": {"electrons_per_atom": 8.7, "centre_eV": -2.98, "lower_mark_eV": -4.8, "upper_mark_eV": -1.7}, "P 3p": {"electrons_per_atom": 3.4, "centre_eV": -4.48, "lower_mark_eV": -8.5, "upper_mark_eV": -1.6}, "Se 4p": {"electrons_per_atom": 4.3, "centre_eV": -4.54, "lower_mark_eV": -7.9, "upper_mark_eV": -1.7}}, "states_at_the_fermi_level_per_eV_per_atom": 0.52, "mean_states_per_eV_per_atom_in_ranges_from_the_fermi_level": {"−1.5 to 0 eV": 0.29, "−0.3 to 0 eV": 0.42, "0 to 0.3 eV": 0.53, "0 to 1.5 eV": 0.51}, "shares_at_the_fermi_level_percent": {"Ni 3d": 45, "P 3p": 25, "Se 4p": 18, "the rest": 12}, "states_at_the_fermi_level_per_eV_per_atom_of_its_element": {"Ni 3d": 0.7, "P 3p": 0.38, "Se 4p": 0.28}}, "ground_state": {"method": "r²SCAN", "program": "our DFT code", "energy_above_hull_meV_per_atom": 49, "magnetic_order": "antiferromagnetic", "kind_of_order_is_decided_in_this_method": false}, "notes_on_the_results": {"notes": ["Within 1.5 eV of the Fermi level the density of states, per eV and atom and averaged over about 0.1 eV, is highest (0.54) at +0.15 eV. Within 1.5 eV of the Fermi level it is lowest (0.075) at −1.00 eV.", "The remaining notes are on the crystal's structure and ground state.", "Another structure of this formula, one built by analogy with a form of PdPSe, in space group Pbcn, lies 21 meV per atom below the crystal.", "The magnetic order is undecided, since the lowest states are too close to rank with confidence. Only some starts reach its moments, and DFT often gives such a metal moments that the real one lacks, so this one's may not be real."]}, "run_times": {"this_property": ["Our DFT code, r²SCAN single point with density of states (24 atoms, 108 k-points, 864-point k-mesh for the density of states, spin-polarised): 5.9 min on 16 vCPUs (Intel Xeon)."]}}